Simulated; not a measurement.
{"formula": "LiSr2(CN2)Br3", "space_group": "Fd-3m", "property": "lattice thermal conductivity", "of": {"temperature_K": 600}, "method": {"name": "the phonons' Boltzmann equation with three-phonon, four-phonon and isotope scattering, and wave-like tunnelling between branches, on forces from r²SCAN", "program": "The DFT code, phono3py 4.13 and FourPhonon 1.3, with our own scripts for the force constants", "known_error": "In our tests near 300 K, some in PBEsol, crystals that were too anharmonic for this method or had imaginary modes came out at 0.3 to 4 times the measured value."}, "notes": ["The crystal is taken as perfectly ordered, and any mixing of its elements on one kind of site, as in a solid solution, would usually lower the conductivity, and greatly if their masses differ widely.", "Wavevectors q are in the reciprocal axes of the conventional cell.", "The remaining notes are on the crystal's structure and ground state.", "The gap in r²SCAN is typically 20 to 30% too narrow, by our tests."], "caution": "Some of these results are doubtful; see the notes after them.", "values": {"conductivity_W_per_m_K": null}, "structure": {"origin_choice": 2, "cell": {"a": 14.632}, "sites": [["Li", "16c", 0, 0, 0], ["Sr", "32e", 0.2783, 0.2783, 0.2783], ["C", "16d", 0.5, 0.5, 0.5], ["N", "32e", 0.4517, 0.4517, 0.4517], ["Br", "48f", 0.3211, 0.125, 0.125]], "relaxed_in": "r²SCAN", "starting_structure": "a calculated one from the Materials Project"}, "ground_state": {"method": "r²SCAN", "program": "dft", "energy_above_hull_meV_per_atom": 0, "magnetic_order": "none"}, "notes_on_the_results": {"notes": ["The conductivity isn't settled, since at 600 K the calculated widths of its phonons are on average 28.2% of their frequencies, counting none as over 100%, and we trust this perturbation theory only up to 8%. Without four-phonon scattering, whose calculated rates are unsure once they are so high, the mean width would be 15.7%. The fitted force constants give no imaginary phonon.", "The solution itself came to 0.52 W/(m K), as a mean over directions. That and the figures below may be far off, and count as no values. In our tests, crystals that were too anharmonic mostly came out at 0.4 to 0.9 times their measured conductivities, but CuI at 4 times. The force constants were fitted to the forces in 26 randomly displaced supercells, with Born charges found by perturbation theory with r²SCAN.", "The heat capacity is 1.76 MJ/(m³ K). In displacements as large as classical thermal motion's, the cubic forces are 25% of the harmonic ones. The strongest bonds set that figure, which says little of a loosely held atom. Over all the modes, most of which carry little heat, the phonons' widths are on average 28.2% of their frequencies, and would be 15.7% without four-phonon scattering. Four-phonon collisions make 34% of the scattering of those that carry the heat.", "Half of the heat is carried by phonons below 29 cm⁻¹, and nine tenths below 91, in a spectrum that reaches 2139 and whose widest gap runs from 1326 to 2071. Half is carried by free paths of over 3.1 nm, in modes that hold 0.43% of the heat capacity. Half is carried by phonons that are faster than 1.9 km/s, and half by those that live longer than 1.7 ps. These medians follow whichever modes still carry the heat, so more scattering can raise them.", "By frequency, in steps of 20 cm⁻¹ from zero, the shares of the heat are 24, 46, 13, 4, 4, 2, 1, 0 and 0%, with 5% above 180. By branch, counted from the lowest at each wavevector, the first 6 carry 24, 25, 22, 4, 1 and 1%, and the other 102 together 23%.", "These are the 8 modes with the largest shares of the heat on this mesh of 125 wavevectors, each with its number of equivalent wavevectors, its frequency, speed and lifetime, and their joint share: branch 3 at q = (1/5, 1/5, 1/5), ×8, 29 cm⁻¹, 3.4 km/s, 2.5 ps, 13.4%; branch 1 at q = (1/5, 1/5, 1/5), ×8, 17 cm⁻¹, 2.1 km/s, 4.3 ps, 8.9%; branch 2 at q = (1/5, 1/5, 1/5), ×8, 17 cm⁻¹, 2.1 km/s, 4.3 ps, 8.9%; branch 3 at q = (2/5, 0, 0), ×6, 37 cm⁻¹, 3.7 km/s, 1.7 ps, 7.8%; branch 2 at q = (2/5, 2/5, 0), ×12, 30 cm⁻¹, 2.0 km/s, 2.2 ps, 4.9%; branch 1 at q = (3/5, 1/5, 1/5), ×24, 27 cm⁻¹, 1.6 km/s, 1.6 ps, 4.2%; branch 2 at q = (3/5, 1/5, 1/5), ×24, 29 cm⁻¹, 1.9 km/s, 1.1 ps, 4.0%; branch 4 at q = (2/5, 2/5, 0), ×12, 46 cm⁻¹, 2.8 km/s, 0.82 ps, 3.4%. The modes nearest Γ also stand for the longer waves that the mesh misses, so their shares, and those of the lowest frequencies, depend on the mesh. The four-phonon rates are sampled at random, so the lifetime and share of a mode that is scattered mostly that way can be far off.", "It would be 82% higher without four-phonon scattering, the same with one isotope of each element, and the same by relaxation times. The rise without four-phonon scattering is more than those collisions' share suggests, partly since it rests on modes with little other scattering, which are sampled coarsely. Tunnelling between modes gives 75% of it, or 0.39 W/(m K), which is left out of the shares of the heat above. Our own correction for the longest sound waves, which phono3py's mesh samples poorly, gives 5% of the conductivity. In grains of 100 nm, whose walls scatter every phonon, it is 0.51 W/(m K), or 98% as much. That includes 0.39 W/(m K) of tunnelling, which was calculated again with the walls' scattering added to the modes' widths. Of the heat in those grains, tunnelling aside, half is carried below 29 cm⁻¹ and nine tenths below 94, and the lowest three branches carry 69%. Tunnelling isn't calculated again for the mean values without four-phonon scattering and with one isotope of each element, but is held at 0.39 W/(m K).", "By the fitted force constants, the lowest optical mode at Γ is 41 cm⁻¹, with 66% of its kinetic energy on Br and 31% on Sr; and the lowest mode of the waves that double the cell, at X, is 33 cm⁻¹, moving the atoms mostly across the wavevector, with 60% of its kinetic energy on Br and 33% on Sr. Under 40 cm⁻¹ the fit can be off by tens of cm⁻¹, and can hide a weak instability. A mode can be low because its atoms are heavy, so these shares needn't show which atom is held most loosely.", "At 600 K its phonons are strongly damped. Heat then also shifts their frequencies, which is left out, and can change the value by a third or more.", "A separate calculation of its harmonic spectrum, by frozen waves, found no imaginary mode at its own wavevectors."]}, "run_times": {"this_property": ["Drawing of randomly displaced supercells: 3 s on 4 vCPUs (Intel Xeon).", "r²SCAN single point, 30 runs: from 12 s (108 atoms, 2 k-points) to 44 s (144 atoms, 4 k-points) on 16 vCPUs (AMD EPYC), summing to 12 min.", "r²SCAN DFPT permittivity and Born charges with their ground state (36 atoms, 16 k-points, further k-points of its own for the field's response): 19 s on 16 vCPUs (AMD EPYC).", "phono3py and FourPhonon, phonon Boltzmann transport with three-phonon scattering and randomly sampled four-phonon processes, after a fit of force constants to given forces (36 atoms, 125 three-phonon q-points): 1.8 min on 16 vCPUs (Intel Xeon).", "Together these used 3.9 vCPU-hours."]}}